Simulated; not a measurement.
{"material": "amorphous SiO₂/largely crystalline HfO₂ with an oxide layer of 75% P and 25% Y", "family": "dipole layers between amorphous silica and largely crystalline hafnia", "design": {"dopant": "P", "codopant": "Y", "share": 25}, "added_cations_1e14_per_cm2": {"P": 5.44, "Y": 1.81}, "method": "Learned potentials made this structure. NEP89 quenched the two films, and PET-MAD relaxed them, and then, with every mass set to 25 u, melted the middle of the stack at 5000 K, held it at 3200 K for 4.5 ps, cooled it to 1400 K in 9 ps and then to 100 K, and relaxed it. r²SCAN at 500 eV (PAW, Γ point, dipole correction) then relaxed it for up to 12 steps, towards 0.12 eV/Å. Atoms tagged 0 stayed where the potentials put them, and those tagged 2 moved as one body. The undoped stacks' and crystalline oxides' values were calculated beforehand in the DFT code, with the same PAW files. A threshold shift is the vacuum step of a blank, which is the same stack with a layer of HfO₂, less this stack's. Each film's order is measured by the strongest Bragg peak of its outermost 12 cations, which is 1 in a perfect crystal. With only that many atoms, even a glass has a sizeable peak by chance. They are mostly atoms that are held during the melt, so either film can be less ordered nearer the layer. A cell counts only if a chain of bonds to oxygen joins the silica to the hafnia. By our own rule, a bond is within 1.25 times the sum of two covalent radii, or 3.1 Å for Ag, Cd, Hg, Tl, Pb, Bi and Po. This test wasn't applied to the blank's cells, or to those of the check against measurements. In trials with P alone, no chain of bonds joined the silica to the hafnia in 3 of 16 cells. The shift of such a cell is that of two separate faces with the oxide between them, and not of a bonded gate stack.", "check_against_measurements": "This method missed its check: for six elements, differences between mean shifts were 0.32 V off, where 0.25 was allowed and predicting no change gives 0.44. That supports a large change's direction, and not its size. The other quantities are unchecked. No measured shift was compared for P. Measured with Y alone, in other stacks: −0.14 V for 0.1 nm of its oxide, and −0.22 V for 0.7 nm (Zheng et al., IEEE Transactions on Electron Devices, 2022).", "limits": "There is no silicon channel, gate metal or fixed charge, and the layer was put at the interface by hand. The potentials have no explicit long-range electrostatics. PET-MAD's energies favour large dipoles more than r²SCAN's do, so it probably exaggerates differences between layers. The slab's free faces can set its gap. The melt's height is fixed by an assumed volume for each oxide, which the added thickness mostly repeats.", "zero_of_the_shifts": "The blank only adds HfO₂ to HfO₂, which should shift nothing, yet its vacuum step lies 0.26 ± 0.05 V from that of the stack with no layer, for an unknown cause. So the zero of these shifts is unsure by about that much, and those from the blank were mostly more negative than the measured ones.", "threshold_shift_of_all_cells_V": {"mean": -0.42, "standard_error": 0.111, "cells": 114, "mean_from_the_stack_with_no_layer": -0.139}, "r2SCAN": {"vacuum_step_hafnia_less_silica_eV": -2.201, "slab_gap_eV": 3.959, "highest_filled_state_shares": {"O": 0.97, "Si": 0.03, "Hf": 0.0, "P": 0.0, "Y": 0.0}, "lowest_empty_state_shares": {"O": 0.38, "Si": 0.0, "Hf": 0.62, "P": 0.0, "Y": 0.0}, "threshold_shift_V": 1.236, "largest_force_left_eV_per_angstrom": 0.087, "dopants": {"P": {"effective_coordination_number": 3.94, "oxygen_bond_angstrom": 1.538, "share_of_its_oxygens_on_Si": 0.21, "share_of_its_oxygens_on_Hf": 0.58}, "Y": {"effective_coordination_number": 5.22, "oxygen_bond_angstrom": 2.256, "share_of_its_oxygens_on_Si": 0.27, "share_of_its_oxygens_on_Hf": 0.27}}, "strongest_Bragg_peak_of_the_outermost": {"Hf": 1.0, "Si": 0.46}, "fewest_bonds_to_cut_to_part_the_films": 6, "Si_O_Si_bridges": 42, "oxygens_on_one_Si": 12, "O_O_bonds": 0}, "HSE06_on_that_structure": {"vacuum_step_hafnia_less_silica_eV": -2.32, "slab_gap_eV": 5.064}, "structure_from_the_learned_potentials": {"cell_angstrom": [10.5, 10.5, 30.0], "elements": "O Si Si Si O O O Si O O O O O O O Si O O Si Si O O Si O O Si O O Si O Si O Si O Si O O O Si O O O O O Si Si O O O Si O O O O Si O O Si O O O O O Si O Si O Si Si Si O O O O Hf O O O Hf Hf O Hf O Hf Hf O O Hf O O O O Hf O O O O Hf Hf O O O Hf O O Hf O O O O Hf O Hf Hf O O Hf Hf Hf O O O O O O O O O Hf O O Hf Hf Hf Hf O O O O Hf O O O O O P P O O O O P Y O O O Y O O O P O O O O O O P P O", "tags": "00010101100101010011101101110001011110000001000010010101011110101100010112121211111222221212111212222222112122211212121121221211112122121122211111111111111111111111111111", "positions_angstrom": [[7.743, 0.365, 5.519], [9.655, 6.299, 8.138], [7.18, 1.645, 6.394], [8.417, 5.507, 10.716], [1.966, 5.513, 5.722], [2.43, 3.378, 9.618], [10.245, 7.582, 7.353], [2.233, 9.668, 10.287], [2.516, 0.766, 10.569], [6.762, 8.245, 5.325], [7.498, 1.3, 7.972], [8.787, 8.812, 11.665], [8.402, 5.485, 7.488], [0.484, 2.352, 10.975], [0.429, 5.288, 8.06], [0.96, 9.57, 14.525], [3.124, 0.401, 6.746], [3.268, 7.054, 7.484], [10.345, 8.866, 11.99], [9.999, 3.367, 11.77], [6.821, 5.466, 10.498], [9.973, 4.476, 5.768], [5.802, 6.708, 10.708], [5.152, 9.123, 14.173], [5.882, 6.712, 7.312], [10.108, 6.052, 12.939], [0.294, 4.681, 12.421], [7.498, 10.387, 10.017], [1.796, 0.036, 7.616], [5.55, 1.588, 6.195], [4.544, 6.226, 8.07], [8.644, 6.08, 12.228], [3.195, 3.532, 8.162], [9.2, 6.52, 9.676], [10.361, 6.986, 15.878], [1.249, 7.285, 21.213], [9.186, 2.632, 12.925], [1.057, 1.199, 8.51], [6.973, 10.341, 8.521], [4.412, 6.795, 5.186], [4.245, 4.676, 7.688], [9.366, 8.758, 5.334], [4.045, 2.17, 8.271], [5.262, 6.984, 12.178], [7.913, 9.271, 5.914], [8.308, 4.665, 6.09], [7.144, 5.593, 5.287], [2.264, 9.379, 8.661], [9.019, 4.018, 10.621], [2.872, 6.86, 5.906], [5.365, 10.351, 8.163], [4.602, 6.454, 9.654], [7.734, 9.245, 7.563], [3.219, 8.793, 11.22], [6.051, 6.814, 5.7], [1.132, 6.27, 16.557], [7.751, 3.126, 6.064], [7.371, 9.203, 11.079], [10.487, 9.862, 13.272], [5.756, 9.022, 19.24], [0.384, 7.405, 12.455], [1.903, 3.441, 7.15], [0.294, 8.531, 15.544], [0.908, 4.65, 6.627], [2.88, 6.245, 13.234], [3.4, 4.805, 13.649], [0.64, 10.018, 6.645], [0.274, 8.526, 6.154], [4.538, 0.976, 7.313], [1.613, 1.968, 9.892], [1.712, 7.989, 5.516], [9.948, 6.162, 14.547], [6.801, 4.838, 20.639], [2.19, 5.802, 22.993], [9.423, 2.044, 20.762], [10.163, 2.307, 22.786], [3.817, 7.694, 21.25], [2.191, 9.303, 22.996], [1.751, 0.204, 19.275], [3.126, 5.941, 20.818], [2.193, 2.444, 16.368], [8.511, 5.783, 21.03], [0.744, 8.843, 19.317], [3.656, 9.302, 24.393], [6.321, 0.559, 23.292], [7.436, 2.31, 22.994], [4.908, 5.808, 22.809], [6.321, 7.556, 23.292], [6.093, 0.161, 21.179], [4.951, 0.556, 24.766], [10.185, 2.474, 15.911], [7.767, 4.059, 24.81], [7.501, 9.36, 20.393], [6.17, 3.311, 17.955], [3.013, 0.465, 21.043], [7.433, 9.308, 22.997], [1.818, 4.139, 21.224], [3.656, 2.301, 24.394], [8.913, 2.307, 24.374], [10.205, 7.557, 24.741], [7.765, 0.56, 24.809], [10.162, 5.806, 22.786], [3.655, 5.802, 24.391], [4.908, 9.307, 22.81], [0.824, 1.539, 20.526], [4.408, 9.498, 20.701], [2.508, 7.551, 24.81], [4.27, 4.146, 20.448], [2.508, 4.052, 24.809], [4.952, 7.553, 24.767], [1.076, 0.552, 23.274], [1.137, 0.574, 15.231], [3.039, 2.604, 20.912], [1.076, 4.052, 23.272], [4.044, 0.496, 16.384], [2.508, 0.551, 24.814], [5.677, 5.02, 19.029], [8.913, 5.806, 24.374], [2.999, 6.172, 17.362], [9.313, 4.026, 20.861], [10.207, 4.053, 24.742], [7.34, 7.561, 21.24], [10.204, 0.556, 24.742], [4.952, 4.055, 24.768], [6.425, 9.782, 12.226], [4.909, 2.309, 22.811], [7.918, 2.069, 19.297], [2.448, 9.31, 14.011], [4.871, 9.359, 17.359], [1.77, 6.469, 19.11], [2.191, 2.3, 22.996], [3.762, 8.047, 12.958], [1.076, 7.553, 23.272], [8.912, 9.306, 24.374], [4.176, 2.324, 17.382], [7.435, 5.807, 22.995], [6.697, 8.392, 16.736], [4.228, 6.371, 19.096], [7.766, 7.556, 24.808], [6.321, 4.058, 23.292], [10.161, 9.306, 22.786], [3.378, 9.658, 18.811], [8.862, 0.177, 20.909], [3.937, 4.383, 17.604], [0.689, 9.369, 10.731], [5.86, 10.352, 13.555], [0.857, 1.68, 16.369], [0.682, 0.899, 17.674], [9.82, 6.758, 19.744], [2.988, 1.993, 18.972], [4.859, 2.775, 15.359], [0.696, 7.397, 19.79], [3.174, 1.476, 14.364], [8.3, 8.631, 18.623], [8.954, 7.119, 16.752], [3.842, 7.792, 16.729], [8.222, 2.319, 14.758], [7.751, 1.697, 16.83], [4.305, 5.2, 15.142], [2.532, 3.494, 13.737], [5.379, 4.092, 14.711], [4.947, 4.166, 13.197], [6.642, 8.032, 10.263], [5.771, 1.027, 18.226], [4.797, 0.866, 13.142], [6.972, 0.488, 14.357], [7.089, 6.381, 18.235], [7.01, 1.968, 18.093], [7.726, 7.654, 17.591], [6.85, 4.2, 14.94]]}, "structure_after_r2SCAN": {"cell_angstrom": [10.5, 10.5, 30.0], "elements": "O Si Si Si O O O Si O O O O O O O Si O O Si Si O O Si O O Si O O Si O Si O Si O Si O O O Si O O O O O Si Si O O O Si O O O O Si O O Si O O O O O Si O Si O Si Si Si O O O O Hf O O O Hf Hf O Hf O Hf Hf O O Hf O O O O Hf O O O O Hf Hf O O O Hf O O Hf O O O O Hf O Hf Hf O O Hf Hf Hf O O O O O O O O O Hf O O Hf Hf Hf Hf O O O O Hf O O O O O P P O O O O P Y O O O Y O O O P O O O O O O P P O", "tags": "00010101100101010011101101110001011110000001000010010101011110101100010112121211111222221212111212222222112122211212121121221211112122121122211111111111111111111111111111", "positions_angstrom": [[7.743, 0.365, 5.519], [9.655, 6.299, 8.138], [7.18, 1.645, 6.394], [8.435, 5.441, 10.705], [1.966, 5.513, 5.722], [2.431, 3.356, 9.621], [10.245, 7.582, 7.353], [2.25, 9.628, 10.294], [2.534, 0.728, 10.566], [6.762, 8.245, 5.325], [7.498, 1.3, 7.972], [8.801, 8.743, 11.626], [8.402, 5.485, 7.488], [0.506, 2.288, 10.998], [0.429, 5.288, 8.06], [0.956, 9.404, 14.545], [3.124, 0.401, 6.746], [3.268, 7.054, 7.484], [10.35, 8.77, 11.987], [10.013, 3.298, 11.78], [6.841, 5.375, 10.476], [9.973, 4.476, 5.768], [5.824, 6.617, 10.691], [5.166, 8.947, 14.176], [5.882, 6.712, 7.312], [10.106, 5.964, 12.95], [0.309, 4.596, 12.455], [7.462, 10.34, 10.027], [1.796, 0.036, 7.616], [5.55, 1.588, 6.195], [4.544, 6.226, 8.07], [8.649, 5.994, 12.229], [3.195, 3.532, 8.162], [9.208, 6.481, 9.685], [10.34, 6.846, 15.92], [1.18, 7.034, 21.295], [9.185, 2.559, 12.929], [1.057, 1.199, 8.51], [6.973, 10.341, 8.521], [4.412, 6.795, 5.186], [4.245, 4.676, 7.688], [9.366, 8.758, 5.334], [4.045, 2.17, 8.271], [5.257, 6.859, 12.158], [7.913, 9.271, 5.914], [8.308, 4.665, 6.09], [7.144, 5.593, 5.287], [2.264, 9.379, 8.661], [9.062, 3.961, 10.616], [2.872, 6.86, 5.906], [5.365, 10.351, 8.163], [4.605, 6.412, 9.654], [7.734, 9.245, 7.563], [3.233, 8.74, 11.229], [6.051, 6.814, 5.7], [1.099, 6.106, 16.597], [7.751, 3.126, 6.064], [7.376, 9.121, 11.054], [10.465, 9.718, 13.312], [5.69, 8.797, 19.347], [0.392, 7.304, 12.445], [1.903, 3.441, 7.15], [0.296, 8.387, 15.595], [0.908, 4.65, 6.627], [2.913, 6.115, 13.328], [3.404, 4.662, 13.744], [0.64, 10.018, 6.645], [0.274, 8.526, 6.154], [4.538, 0.976, 7.313], [1.63, 1.938, 9.896], [1.712, 7.989, 5.516], [9.928, 6.072, 14.559], [6.681, 4.629, 20.733], [2.112, 5.57, 23.079], [9.358, 1.838, 20.812], [10.085, 2.075, 22.872], [3.739, 7.46, 21.333], [2.113, 9.071, 23.082], [1.69, -0.032, 19.323], [3.053, 5.709, 20.888], [2.185, 2.236, 16.438], [8.396, 5.567, 21.097], [0.68, 8.598, 19.405], [3.579, 9.069, 24.479], [6.243, 0.326, 23.378], [7.358, 2.078, 23.08], [4.83, 5.576, 22.895], [6.243, 7.324, 23.378], [5.994, -0.064, 21.271], [4.874, 0.323, 24.852], [10.176, 2.271, 15.978], [7.689, 3.826, 24.896], [7.432, 9.158, 20.49], [6.135, 3.083, 18.037], [2.892, 0.222, 21.126], [7.356, 9.076, 23.083], [1.736, 3.918, 21.307], [3.578, 2.069, 24.48], [8.835, 2.075, 24.46], [10.128, 7.325, 24.827], [7.687, 0.327, 24.895], [10.084, 5.574, 22.872], [3.578, 5.57, 24.477], [4.83, 9.075, 22.896], [0.754, 1.369, 20.514], [4.321, 9.267, 20.786], [2.43, 7.319, 24.896], [4.179, 3.904, 20.507], [2.431, 3.82, 24.895], [4.874, 7.321, 24.853], [0.999, 0.32, 23.36], [1.142, 0.41, 15.245], [2.931, 2.369, 20.963], [0.999, 3.82, 23.358], [4.024, 0.271, 16.448], [2.43, 0.319, 24.9], [5.6, 4.79, 19.096], [8.835, 5.574, 24.46], [2.954, 5.948, 17.414], [9.153, 3.789, 21.062], [10.129, 3.821, 24.828], [7.271, 7.355, 21.336], [10.126, 0.324, 24.828], [4.874, 3.823, 24.854], [6.403, 9.623, 12.217], [4.831, 2.076, 22.897], [7.953, 1.839, 19.274], [2.444, 9.155, 14.023], [4.831, 9.136, 17.448], [1.705, 6.239, 19.168], [2.113, 2.068, 23.082], [3.77, 7.916, 12.942], [0.998, 7.321, 23.358], [8.834, 9.074, 24.46], [4.155, 2.091, 17.447], [7.358, 5.575, 23.081], [6.654, 8.146, 16.856], [4.168, 6.147, 19.171], [7.689, 7.324, 24.894], [6.243, 3.825, 23.378], [10.084, 9.074, 22.872], [3.328, 9.443, 18.886], [8.744, 0.013, 21.076], [3.894, 4.15, 17.692], [0.718, 9.317, 10.767], [5.88, 10.177, 13.565], [0.854, 1.471, 16.409], [0.68, 0.648, 17.689], [9.762, 6.497, 19.825], [2.973, 1.733, 19.041], [4.841, 2.584, 15.436], [0.632, 7.148, 19.869], [3.182, 1.314, 14.4], [8.254, 8.412, 18.742], [8.948, 6.956, 16.831], [3.807, 7.571, 16.82], [8.246, 2.125, 14.752], [7.701, 1.528, 16.814], [4.311, 5.017, 15.249], [2.528, 3.354, 13.839], [5.373, 3.902, 14.796], [4.942, 4.011, 13.288], [6.668, 7.935, 10.249], [5.79, 0.782, 18.26], [4.822, 0.713, 13.201], [7.02, 0.285, 14.346], [7.11, 6.138, 18.344], [6.998, 1.754, 18.102], [7.71, 7.428, 17.694], [6.846, 3.988, 15.017]]}, "notes_on_the_results": {"note": "This is one small cell. Its step scatters from cell to cell by 0.6 to 1.2 V, depending on the layer, so only the mean of many is a prediction. A state's shares are as the DFT code divides it among the atoms, and another division would give other shares. In 26 of the 114 cells in the mean, cutting 3 bonds or fewer would part the two films. The other 88 have a mean shift of −0.44 ± 0.13 V."}, "run_times": ["melt and quench of 2 cells with the learned potential PET-MAD, 64 runs (170 atoms): 2,610 to 5,539 s each on 4 vCPUs (AMD EPYC, Intel Xeon).", "r²SCAN relaxation, 128 runs (170 atoms): 126 to 662 s each on 16 vCPUs (AMD EPYC, Intel Xeon).", "HSE06 single point, 3 runs (170 atoms): 481 to 887 s each on 16 vCPUs (AMD EPYC, Intel Xeon)."]}